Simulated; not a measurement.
{"formula": "RbEuGeS4", "space_group": "P2_1", "property": "band gap", "method": {"name": "HSE06, without phonons or spin–orbit coupling", "program": "dft", "known_error": "We have no test on trivalent europium, whose empty 4f level may set the gap, and in our tests on three chalcogenides of divalent europium, whose gaps start from 4f levels, HSE06 was 1 to 1.5 eV narrower than the measured gap."}, "notes": ["The least direct gap is taken within one spin.", "HSE06's band edges were sought on its k-mesh, at points where the ground state's bands lie at or near their edges, and where its own levels pointed to a narrower gap. So a place that symmetry doesn't fix is usually taken from those bands, and is only rough.", "HSE06 with spin–orbit coupling isn't set up here for magnets.", "Spin–orbit coupling, which is left out, splits a partly filled f shell, and may change this gap markedly.", "Coordinates of k are in the reciprocal axes of the conventional cell.", "The remaining notes are on the crystal's structure and ground state.", "r²SCAN can make the volume of a compound of divalent Eu 5% too small. It also binds trivalent Eu too weakly, by about 0.6 eV for each Eu atom beyond its usual error, in our test against measurement."], "caution": "The crystal's structure or ground state is in some doubt; see the notes after the results.", "structure": {"cell": {"a": 6.6, "b": 6.714, "c": 8.886, "beta": 108.33}, "sites": [["Rb", "2a", 0.2349, 0, 0.4366], ["Eu", "2a", 0.2644, 0.0312, 0.9444], ["Ge", "2a", 0.2858, 0.4859, 0.1773], ["S", "2a", 0.0732, 0.4299, 0.9332], ["S", "2a", 0.0922, 0.4854, 0.3369], ["S", "2a", 0.4694, 0.748, 0.7797], ["S", "2a", 0.4821, 0.7583, 0.2024]], "relaxed_in": "r²SCAN+rVV10", "starting_structure": "a calculated one from the Materials Project"}, "values": {"band_gap_eV": 0.84, "gap_type": "indirect", "valence_top_at": "Γ", "conduction_bottom_at": "near k = (0, 0.3, 0.5)", "least_direct_gap_eV": 0.88, "least_direct_gap_at": "zone-boundary point k = (0, 0, 0.5)", "band_gap_with_spin_orbit_eV": null}, "ground_state": {"method": "r²SCAN+rVV10", "program": "dft", "energy_above_hull_meV_per_atom": 15, "band_gap_eV": 0.0, "magnetic_order": "ferromagnetic", "kind_of_order_is_decided_in_this_method": false}, "notes_on_the_results": {"notes": ["Both edges belong to the majority spin.", "The structure was relaxed as a metal's, since r²SCAN+rVV10 leaves it no gap.", "The remaining notes are on the crystal's structure and ground state.", "Its Eu has a moment of about 6 μB, which marks it as trivalent, or nearly so. The real trivalent ion has no moment in its ground state, since its orbital moment, which is left out here, cancels its spin. r²SCAN+rVV10 also puts its one empty majority-spin 4f level at or just above the Fermi level, which closes any real gap or makes it far too narrow.", "The magnetic order is undecided, since the lowest states are too close to rank with confidence.", "r²SCAN puts europium's filled 4f states too high, which often closes a gap, and then makes its magnetic order unreliable. In that functional the crystal's electrons nearly fill whole bands, so the real one may well be a semiconductor.", "r²SCAN+rVV10 can choose the wrong magnetic order in a metal."]}, "run_times": {"this_property": ["HSE06 single point with band energies, 3 runs (14 atoms, 54 k-points, spin-polarised): from 84 s (bands at 5 k-points) to 1.8 min (bands at 14 k-points) on 32 vCPUs (Intel Xeon), summing to 5.0 min.", "PBEsol+U single point, 2 runs (14 atoms, 12 k-points, spin-polarised): 52 to 54 s each on 4 vCPUs (Intel Xeon).", "PBEsol+U search for the lowest filling of the orbitals (14 atoms, 12 k-points, spin-polarised, light settings): 6.9 min on 4 vCPUs (Intel Xeon).", "Together these used 3.3 vCPU-hours."]}}